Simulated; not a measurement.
{"formula": "Mn6(PO4)4·H2O", "space_group": "Cc", "property": "refractive index and optical absorption", "method": {"name": "r²SCAN+U by independent particles, moved to HSE06's gap, without excitons, local fields, phonons or spin–orbit coupling", "program": "dft", "known_error": "We have no test on magnets, and in our tests on 54 other crystals with direct gaps over 1.2 eV, it missed the refractive index measured below the gap by 3% on average."}, "notes": ["In a magnet one shift for all transitions is crude, and those within an ion's own shell, which colour many such crystals, are missing.", "The onsets share the error of HSE06's gap. We have no test on such salts of divalent manganese, and in our tests on ten ionic halides without moments, to which it gave 4 to 6 eV, HSE06 was 1.1 to 2.6 eV narrower than the measured band gap.", "The remaining notes are on the crystal's structure and ground state.", "In our tests on oxides of divalent Mn or Ni, the gap in r²SCAN with a U was mostly too narrow, by up to 1.8 eV.", "r²SCAN+U can choose the wrong magnetic order, or give one to a crystal that really has none."], "values": {"refractive_index_at_long_wavelengths": 1.69, "electronic_permittivity": 2.84, "refractive_index_at_589_nm": 1.7, "birefringence_at_long_wavelengths": 0.005, "birefringence_at_589_nm": 0.005, "abbe_number": 60, "onset_of_direct_absorption_at_1_per_μm_eV": 5.79, "onset_above_band_gap_eV": 1.1, "onset_of_direct_absorption_at_10_per_μm_eV": 7.03, "direct_absorption_at_589_nm_per_μm": 0, "efficiency_of_an_ideal_solar_cell_0.5_μm_thick_by_direct_absorption_percent": 0.0}, "structure": {"cell": {"a": 9.341, "b": 17.477, "c": 8.159, "beta": 92.68}, "sites": [["Mn", "4a", 0, 0.0841, 0], ["Mn", "4a", 0.03, 0.4147, 0.0353], ["Mn", "4a", 0.2089, 0.1194, 0.3592], ["Mn", "4a", 0.2546, 0.2976, 0.586], ["Mn", "4a", 0.2946, 0.1877, 0.9322], ["Mn", "4a", 0.3569, 0.3724, 0.1222], ["H", "4a", 0.027, 0.4228, 0.3873], ["H", "4a", 0.5106, 0.0749, 0.0751], ["P", "4a", 0.0792, 0.2546, 0.234], ["P", "4a", 0.1769, 0.0506, 0.6697], ["P", "4a", 0.2515, 0.4687, 0.7699], ["P", "4a", 0.4724, 0.2396, 0.2882], ["O", "4a", 0.0589, 0.0835, 0.5496], ["O", "4a", 0.1011, 0.4972, 0.7115], ["O", "4a", 0.1254, 0.1855, 0.1291], ["O", "4a", 0.1369, 0.2587, 0.7881], ["O", "4a", 0.1385, 0.3307, 0.1724], ["O", "4a", 0.1424, 0.2356, 0.407], ["O", "4a", 0.149, 0.0355, 0.1883], ["O", "4a", 0.1774, 0.0893, 0.8389], ["O", "4a", 0.2333, 0.4256, 0.9327], ["O", "4a", 0.3126, 0.412, 0.644], ["O", "4a", 0.3175, 0.0657, 0.584], ["O", "4a", 0.3564, 0.464, 0.2969], ["O", "4a", 0.407, 0.2531, 0.1134], ["O", "4a", 0.4148, 0.2393, 0.7353], ["O", "4a", 0.4156, 0.3072, 0.3901], ["O", "4a", 0.4248, 0.1609, 0.3524], ["O", "4a", 0.4899, 0.1064, 0.9775]], "relaxed_in": "r²SCAN+U (U = 1.7 eV on Mn)", "starting_structure": "a measured one from the Crystallography Open Database"}, "ground_state": {"method": "r²SCAN+U", "program": "dft", "energy_above_hull_meV_per_atom": 0, "magnetic_order": "antiferromagnetic"}, "notes_on_the_results": {"notes": ["Every transition is moved up by 1.07 eV, which makes the least direct gap 4.77 eV, as in HSE06. The band gap in HSE06 is 4.70 eV, and without phonons nothing is absorbed between the two.", "The transition across r²SCAN+U's least direct gap, at Γ, is forbidden or nearly so: its Kane energy 2|p|²/m is under 0.01 eV. The first transition at that point whose mean Kane energy is 1 eV or more lies 2.76 eV higher.", "Direct absorption that is under 1 per μm, but can still matter in a thick piece, begins at the least direct gap of 4.77 eV.", "The polarisations' onsets lie close together: their spread, from where one reaches 1 per μm to where all do, is 0.08 eV."]}, "run_times": {"this_property": ["HSE06 single point with band energies (58 atoms, 8 k-points, bands at 3 k-points, spin-polarised): 2.4 min on 32 vCPUs (Intel Xeon).", "r²SCAN+U single point with independent-particle optics (58 atoms, 64 k-points, 426 bands, k·p interpolation between the k-points, spin-polarised): 7.6 min on 16 vCPUs (AMD EPYC).", "r²SCAN+U single point with independent-particle optics (58 atoms, 64 k-points, 1 k-point for the optics, 152 empty bands, spin-polarised): 6.8 min on 16 vCPUs (AMD EPYC).", "Together these used 5.1 vCPU-hours."]}}